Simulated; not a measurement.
{"formula": "NiPdSn", "space_group": "P2_1/m", "property": "relaxed structure and formation energy", "method": {"name": "r²SCAN", "program": "dft", "known_error": "On alloys and other crystals with few anions or none in our tests, it missed measured formation enthalpies by 0.05 eV per atom and volumes by 1.5% on average. Its competing phases and elements may have used any of our builds. Put on one zero, their energies agreed within 0.13 meV per atom in nine of ten, but about one magnetic run in fifty ended in another state."}, "notes": ["A learned potential took the relaxation's first steps, and DFT finished it. No distortion of lower symmetry was looked for, except any that an order of spins or orbitals brings, so the crystal may be unstable against one.", "The values with spin–orbit coupling rest on a further run, with no atom moved. All the others leave it out.", "The hull is built from a list of measured and predicted phases of these elements, in the same method. Most of those were relaxed by a learned potential and then loosely by DFT, which in a few left the potential's cell as it was.", "In our tests the cohesive energies of 22 transition metals missed by 0.4 eV per atom on average, and a compound carries its elements' errors in proportion.", "The states at the Fermi level are averaged over about 0.1 eV.", "r²SCAN puts grey tin, the reference for Sn, about 0.1 eV per atom too far below white tin, the metal (against the real difference in Mehl et al., arXiv:2010.07168). So a metal's formation energy can be about 0.1 eV too high for each Sn atom, as our fit to measured intermetallics also finds, with a wide scatter. That changes its energy above the hull only where elemental Sn is a competing phase."], "structure": {"cell": {"a": 3.928, "b": 3.776, "c": 6.395, "beta": 98.93}, "sites": [["Ni", "2e", 0.2495, 0.25, 0.4951], ["Pd", "2e", 0.833, 0.25, 0.8342], ["Sn", "2e", 0.6821, 0.25, 0.2327]], "relaxed_in": "r²SCAN", "before_relaxation": {"source": "a calculated one from the Alexandria database", "space_group": "P2_1/m", "cell": {"a": 3.976, "b": 3.802, "c": 6.478, "beta": 99.06}, "sites": [["Ni", "2e", 0.249, 0.25, 0.4947], ["Pd", "2e", 0.8372, 0.25, 0.8349], ["Sn", "2e", 0.6789, 0.25, 0.2311]]}}, "values": {"formation_energy_eV_per_atom": -0.303, "energy_above_hull_meV_per_atom": 51, "cohesive_energy_eV_per_atom": 4.31, "band_gap_eV": 0.0, "states_at_fermi_level_per_eV_per_atom": 0.42, "unenhanced_sommerfeld_coefficient_mJ_per_K2_per_mol_of_atoms": 0.98, "density_g_per_cm3": 10.06, "volume_Å3_per_atom": 15.62, "magnetic_order": "none", "formation_energy_with_spin_orbit_eV_per_atom": -0.299, "band_gap_with_spin_orbit_eV": 0.0, "states_at_fermi_level_with_spin_orbit_per_eV_per_atom": 0.42, "dimensions_of_bonding": 3, "is_polar": false, "nearest_neighbours_Å": {"Ni–Sn": 2.55, "Pd–Sn": 2.7}, "neighbours": {"Ni": "4 Sn (2 at 2.55 and 2 at 2.57 Å), 4 Ni (2 at 2.72 and 2 at 2.73 Å) and 4 Pd (2 at 2.81, 1 at 2.90 and 1 at 2.91 Å) [cuboctahedron]", "Pd": "5 Sn (1 at 2.70, 2 at 2.75 and 2 at 2.76 Å), 4 Ni (2 at 2.81, 1 at 2.90 and 1 at 2.91 Å) and 2 Pd at 2.99 Å", "Sn": "4 Ni (2 at 2.55 and 2 at 2.57 Å) and 5 Pd (1 at 2.70, 2 at 2.75 and 2 at 2.76 Å)"}, "shortest_distances_of_other_pairs_Å": {"Sn–Sn": 3.63}, "lowest_mixture_of_other_formulas": [{"formula": "Pd2Sn", "space_group": "Pnma", "share_of_atoms": 0.5, "formation_energy_eV_per_atom": -0.528, "structure_is_from": "the Materials Project"}, {"formula": "Ni3Sn2", "space_group": "Pnma", "share_of_atoms": 0.417, "formation_energy_eV_per_atom": -0.215, "structure_is_from": "the Materials Project"}, {"formula": "Ni", "share_of_atoms": 0.083}], "energy_above_that_mixture_meV_per_atom": 51}, "notes_on_the_results": {"notes": ["The formation energy is relative to ferromagnetic fcc Ni, fcc Pd (ferromagnetic in r²SCAN, unlike the real metal; the moments lower that metal by about 10 meV per Pd atom) and grey Sn.", "Another structure of this formula, one built by analogy with a form of NiPdGe, in space group P4/nmm, lies 15 meV per atom above the crystal.", "No lower state came from starting with parallel or opposed spins."]}, "run_times": {"relaxation_and_ground_state": ["The learned potential PET-OMat, first guess at the structure, which DFT may not use (6 atoms): 9 s on 4 vCPUs (AMD EPYC).", "r²SCAN single point, 9 runs (6 atoms): from 10 s (90 k-points, spin-polarised) to 26 s (336 k-points, spin-polarised, light settings) on 4 vCPUs (AMD EPYC), summing to 2.3 min.", "r²SCAN single point, 4 runs (12 atoms, spin-polarised, light settings): from 13 s (192 k-points) to 19 s (168 k-points) on 16 vCPUs (AMD EPYC), summing to 61 s.", "r²SCAN relaxation, 2 runs (6 atoms): 15 s (400 k-points, 6 steps) and 17 s (968 k-points, 5 steps) on 16 vCPUs (AMD EPYC).", "r²SCAN single point with band energies (6 atoms, 480 k-points, bands at 636 k-points): 16 s on 16 vCPUs (AMD EPYC).", "r²SCAN single point with density of states (6 atoms, 192 k-points, 1,536-point k-mesh for the density of states): 11 s on 16 vCPUs (AMD EPYC).", "r²SCAN+SOC single point with density of states (6 atoms, 192 k-points, 1,536-point k-mesh for the density of states): 26 s on 16 vCPUs (AMD EPYC).", "Together these used 49 vCPU-minutes."]}}